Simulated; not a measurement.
{"formula": "CsBiHg2Br8", "space_group": "P-1", "property": "orbital make-up of the electronic states", "method": {"name": "r²SCAN+rVV10, with Löwdin's projections of the states", "program": "our DFT code", "known_error": "In our tests on 61 crystals, our DFT code and VASP agreed within 0.05 eV on a centre and 1 point on a share nine times in ten, but another choice of orbitals often changes a share by 10 to 60% of itself, and typically moves a centre by 0.1 eV, or by 0.3 for an early metal's d and 0.7 for a metal's p."}, "notes": ["Our DFT code projects the states on free atoms' orbitals, made orthogonal by Löwdin's method, and our own script averages over energy, so counts and shares are approximate.", "A shell's centre is the mean energy of the middle 80% of its filled states, over all its element's atoms, and its marks are the means around their 10% and 90% points. Its count includes its share of the bonds, so a formally empty shell has one too.", "Energies are from the valence-band top, and states are counted down to −17 eV. A shell may have gaps between its marks, so its centre is a mean and needn't be a level. Weight in a distant band can pull a mark far out, and the centre too.", "The shares of the highest filled and the lowest empty state are means over any states that are degenerate with them. Those within 0.3 eV can differ, since a flatter band nearby can outweigh that state.", "The empty d shell of Cs isn't projected on, so the other atoms' shares take in part of that weight.", "These states are calculated without spin–orbit coupling, which would split Bi 6p, Br 4p, Cs 5p and Hg 5d."], "caution": "Some of these results are doubtful; see the notes after them.", "structure": {"cell": {"a": 6.76, "b": 7.068, "c": 9.409, "alpha": 76.7, "beta": 78.28, "gamma": 81.7}, "sites": [["Cs", "1a", 0, 0, 0], ["Bi", "1g", 0, 0.5, 0.5], ["Hg", "2i", 0.4904, 0.5449, 0.2108], ["Br", "2i", 0.0836, 0.5337, 0.7822], ["Br", "2i", 0.1939, 0.8372, 0.342], ["Br", "2i", 0.3877, 0.2766, 0.4455], ["Br", "2i", 0.5387, 0.7673, 0.9534]], "relaxed_in": "r²SCAN+rVV10", "starting_structure": "a calculated one from the Alexandria database"}, "values": {"filled_shells": {"Cs 5p": {"electrons_per_atom": 6.0, "centre_eV": -6.84, "lower_mark_eV": -6.9, "upper_mark_eV": -6.8}, "Bi 6s": {"electrons_per_atom": 2.0, "centre_eV": -9.41, "lower_mark_eV": -12.6, "upper_mark_eV": -2.7}, "Bi 6p": {"electrons_per_atom": 2.0, "centre_eV": null, "lower_mark_eV": null, "upper_mark_eV": -2.4}, "Hg 5d": {"electrons_per_atom": 10.0, "centre_eV": -5.78, "lower_mark_eV": -6.3, "upper_mark_eV": -4.7}, "Br 4p": {"electrons_per_atom": 5.5, "centre_eV": -1.57, "lower_mark_eV": -3.7, "upper_mark_eV": -0.4}}, "shares_within_0.3_eV_of_the_valence_band_top_percent": {"Br 4p": 90, "Hg 5d": 5, "Bi 6s": 4, "the rest": 1}, "shares_within_0.3_eV_of_the_conduction_band_bottom_percent": {"Br 4p": 39, "Hg 5d": 1, "Bi 6p": 1, "the rest": 58}, "shares_of_the_highest_filled_state_percent": {"Br 4p": 91, "Hg 5d": 4, "Bi 6s": 4, "the rest": 1}, "shares_of_the_lowest_empty_state_percent": {"Br 4p": 37, "Hg 5d": 2, "the rest": 61}}, "ground_state": {"method": "r²SCAN+rVV10", "program": "our DFT code", "energy_above_hull_meV_per_atom": 49, "magnetic_order": "none"}, "notes_on_the_results": {"notes": ["Part of Bi 6p lies far down, among the s bands, which pull its lower mark down to −13.0 eV, and can pull its centre too, which comes out at −4.04 eV, so neither is given as a value.", "The highest energy at which Cs 5p holds most of the states is −6.78 eV, and the next band begins 0.40 eV above that.", "The rest of the states lies in shells that aren't named, such as most elements' outer s, or in no orbital, as between the atoms. At the conduction-band bottom it is so large that the named shells are a poor description. Most metals' empty p shells aren't projected on, so their neighbours' counts and shares take in part of that weight.", "The remaining notes are on the crystal's structure and ground state.", "The crystal's relaxation moved far from the starting structure.", "The crystal's strongest bonds, judged by their lengths, formed layers before its relaxation, and now form a three-dimensional network.", "Spin–orbit coupling narrows the gap in r²SCAN+rVV10 little, if at all. In our tests on such compounds of Pb, Bi or Po, that gap was typically 20 to 30% narrower than HSE06's, which may itself be too wide."]}, "run_times": {"this_property": ["Our DFT code, r²SCAN+rVV10 single point with density of states (12 atoms, 48 k-points, 432-point k-mesh for the density of states): 67 s on 16 vCPUs (Intel Xeon)."]}}